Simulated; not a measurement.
{"formula": "TiNbGe", "space_group": "P4/nmm", "property": "magnetic ground state among collinear orders", "method": {"name": "r²SCAN", "program": "dft", "known_error": "On metals with no moment on V to Ni or in an f shell in our tests, it told rightly whether a magnet has a net moment or is an antiferromagnet in 4 of 7, gave moments to 7 of 18 that have no magnetic order, and made weak magnets' moments several times too large. Its competing phases and elements may have used any of our builds. Put on one zero, their energies agreed within 0.13 meV per atom in nine of ten, but about one magnetic run in fifty ended in another state."}, "notes": ["The moments are spins alone, and a site's is that within a sphere whose radius is about 0.4 of its atom's shortest bond."], "caution": "Some of these results are doubtful; see the notes after them.", "structure": {"origin_choice": 2, "cell": {"a": 3.657, "c": 7.353}, "sites": [["Ti", "2a", 0.75, 0.25, 0], ["Nb", "2c", 0.25, 0.25, 0.3684], ["Ge", "2c", 0.25, 0.25, 0.7354]], "relaxed_in": "r²SCAN", "starting_structure": "a calculated one from the Alexandria database"}, "values": {"magnetic_order": "antiferromagnetic", "kind_of_order_is_decided_in_this_method": true, "net_moment_μB_per_formula_unit": 0.0, "site_moments_μB": {"Ti": [0.43, -0.43]}, "list_of_orders": [{"order": "the ground state's order (spins opposed in half of the Ti–Ti pairs at 2.60 Å and none at 7.32 Å)", "energy_meV_per_magnetic_atom": -14.7}, {"order": "spins opposed in 1/4 of the Ti–Ti pairs at 2.60 Å and half at 7.32 Å (0.5 μB on Ti)", "energy_meV_per_magnetic_atom": -11.9}, {"order": "spins opposed in 1/4 of the Ti–Ti pairs at 2.60 Å and none at 7.32 Å (0.5 μB on Ti)", "energy_meV_per_magnetic_atom": -11.8}, {"order": "spins opposed in half of the Ti–Ti pairs at 2.60 Å and half at 7.32 Å", "energy_meV_per_magnetic_atom": -10.5}, {"order": "parallel spins (0.6 μB on Ti)", "energy_meV_per_magnetic_atom": 0}]}, "ground_state": {"method": "r²SCAN", "program": "dft", "energy_above_hull_meV_per_atom": 65}, "notes_on_the_results": {"notes": ["By their coarse meshes of k-points, the list's energies can be several meV off.", "The crystal lies 65 meV per atom above another structure of this formula, one from OQMD in space group P-62m.", "Spins are opposed in half of the Ti–Ti pairs at 2.59 Å and in half at 3.66 Å. The spins form (100) layers 1.8 Å apart, two up and two down. DFT often gives a metal weak moments that the real one lacks, so this one's may not be real.", "This is the lowest state found from 14 collinear starts. The list's distances and energies, per Ti, are from rougher runs with fewer k-points, on the structure relaxed from parallel spins. With the two compared states relaxed and with the full k-points, this state lies 16.4 meV per Ti below the state without moments. The list leaves out further states, from −10.4 up.", "In its magnetic order, a distortion shifts atoms by up to 0.01 Å, which is averaged out in the structure that is given."]}}